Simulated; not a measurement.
{"formula": "C16H6O10Ti2", "space_group": "I4_122", "property": "lattice thermal conductivity", "of": {"temperature_K": 300}, "method": {"name": "the phonons' Boltzmann equation with three-phonon, four-phonon and isotope scattering, and wave-like tunnelling between branches, on forces from r²SCAN+rVV10", "program": "The DFT code, and phono3py 4.13, with our own scripts for the force constants, the four-phonon rates and the isotopes' scattering", "known_error": "In our test of r²SCAN near 300 K on 44 crystals that are bonded in three dimensions, it lay typically 13% above single crystals' measured values and 50% above polycrystals', and one in ten was off by a factor of 2. None of those was a metal or a magnet, or held hydrogen. Our first tests had four-phonon rates from the quartic constants alone. With this record's method, on r²SCAN's or r²SCAN+rVV10's forces from the DFT code, 68 crystals' conductivities near 300 K lay a median of 12% above their measured values, and missed them by a factor of 1.3 on average. Most of those have no molecular ion."}, "notes": ["The conductivity is a mean over directions, for the perfect lattice as it is at 0 K, whether or not that survives to this temperature.", "The force constants were fitted to the forces in 36 randomly displaced supercells, with Born charges found by perturbation theory with r²SCAN.", "The strongest bonds set the cubic forces' share, which says little of a loosely held atom.", "The carriers' medians are weighted by the heat that each mode carries, and that of the free path needn't be the product of the other two. These medians follow whichever modes still carry the heat, so more scattering can raise them.", "The carriers' speed along a direction is only its part that way, and the figures that name no direction are of the mean.", "Branches are counted from the lowest at each wavevector.", "The phonons' mesh has 90 wavevectors, and a listed mode's share of the heat is that of all its equivalent wavevectors together. The modes nearest Γ also stand for the longer waves that the mesh misses, so their shares, and those of the lowest frequencies, depend on the mesh.", "Tunnelling between branches is in the conductivity, and is left out of the shares of the heat and of the medians.", "Hydrogen's zero-point motion is large, and its effect on the force constants is left out. In our test, r²SCAN gave LiH 1.5 times its measured conductivity, and NaH 3 times a pressed pellet's.", "An element's sites are numbered in the order in which the structure lists them.", "Wavevectors q are in the reciprocal axes of the conventional cell. After ≡ comes the shortest equivalent one.", "The remaining notes are on the crystal's structure and ground state.", "The gap in r²SCAN+rVV10 is typically 20 to 30% too narrow, by our tests."], "caution": "Some of these results are doubtful; see the notes after them.", "values": {"conductivity_W_per_m_K": 1.2, "conductivity_by_axis_W_per_m_K": {"a": 0.74, "b": 0.74, "c": 2.1}, "isotopically_pure_conductivity_W_per_m_K": 1.2, "conductivity_in_100_nm_grains_W_per_m_K": 1.1, "conductivity_by_axis_within_one_100_nm_grain_W_per_m_K": {"a": 0.66, "b": 0.66, "c": 1.9}, "frequency_below_which_heat_is_carried_in_100_nm_grains_cm-1": {"50%": 81, "90%": 420}, "percent_of_heat_by_the_lowest_three_branches_in_100_nm_grains": 33, "lattice_thermal_diffusivity_mm2_per_s": 1.3, "isochoric_heat_capacity_MJ_per_m3_K": 0.93, "heat_carriers": {"median_free_path_nm": null, "median_speed_km_per_s": 2.4, "median_lifetime_ps": null, "percent_of_heat_capacity_that_carries_half_the_heat": null}, "heat_carriers_along_the_best_direction": {"median_speed_km_per_s": 2.7, "median_lifetime_ps": null, "percent_of_heat_capacity_that_carries_half_the_heat": null}, "heat_carriers_along_the_worst_direction": {"median_speed_km_per_s": 1.6, "median_lifetime_ps": null, "percent_of_heat_capacity_that_carries_half_the_heat": null}, "frequency_below_which_heat_is_carried_cm-1": {"50%": 66, "90%": 333}, "percent_of_heat_by_frequency_cm-1": {"0 to 100": 62, "100 to 200": 17, "200 to 300": 10, "300 to 400": 3, "400 to 500": 1, "500 to 600": 4, "over 600": 4}, "percent_of_heat_by_branch": {"1": 18, "2": 14, "3": 8, "4": 3, "5": 3, "6": 6, "7 to 204": 48}, "modes_that_carry_the_most_heat": [{"branch": 1, "at": "q = (1/3, 1/3, 1/5)", "equivalent_wavevectors": 8, "frequency_cm-1": 27, "speed_km_per_s": 3.0, "lifetime_ps": null, "percent_of_heat": null}, {"branch": 2, "at": "q = (1/3, 0, 0)", "equivalent_wavevectors": 4, "frequency_cm-1": 32, "speed_km_per_s": 3.8, "lifetime_ps": null, "percent_of_heat": null}, {"branch": 2, "at": "q = (0, 0, 1/5)", "equivalent_wavevectors": 2, "frequency_cm-1": 26, "speed_km_per_s": 4.3, "lifetime_ps": null, "percent_of_heat": null}, {"branch": 1, "at": "q = (1/3, 1/3, 0)", "equivalent_wavevectors": 4, "frequency_cm-1": 12, "speed_km_per_s": 2.2, "lifetime_ps": null, "percent_of_heat": null}, {"branch": 6, "at": "q = (0, 0, 1/5)", "equivalent_wavevectors": 2, "frequency_cm-1": 59, "speed_km_per_s": 9.7, "lifetime_ps": null, "percent_of_heat": null}, {"branch": 3, "at": "q = (1/3, 0, 0)", "equivalent_wavevectors": 4, "frequency_cm-1": 39, "speed_km_per_s": 2.9, "lifetime_ps": null, "percent_of_heat": null}, {"branch": 1, "at": "q = (1/3, 0, 0)", "equivalent_wavevectors": 4, "frequency_cm-1": 28, "speed_km_per_s": 2.4, "lifetime_ps": null, "percent_of_heat": null}, {"branch": 2, "at": "q = (1/3, 0, 1/5)", "equivalent_wavevectors": 8, "frequency_cm-1": 37, "speed_km_per_s": 2.0, "lifetime_ps": null, "percent_of_heat": null}], "heat_capacity_weighted_anharmonic_linewidth_percent_of_frequency": 2.0, "cubic_forces_at_classical_thermal_displacements_percent_of_harmonic": 11, "four_phonon_percent_of_heat_carrying_phonons_scattering": 10, "tunnelling_percent_of_conductivity": 32}, "structure": {"cell": {"a": 15.1, "c": 11.96}, "sites": [["Ti", "8e", 0.1974, 0.8026, 0], ["H", "8c", 0, 0, 0.113], ["H", "16g", 0.0689, 0.6246, 0.8282], ["C", "8c", 0, 0, 0.2034], ["C", "8c", 0, 0, 0.4385], ["C", "16g", 0.0391, 0.569, 0.8711], ["C", "16g", 0.0409, 0.5679, 0.9875], ["C", "16g", 0.0897, 0.6392, 0.0467], ["O", "8f", 0.7569, 0.25, 0.125], ["O", "16g", 0.1025, 0.7108, 0.9933], ["O", "16g", 0.1163, 0.6237, 0.1441]], "relaxed_in": "r²SCAN+rVV10", "starting_structure": "a measured one from the Crystallography Open Database"}, "ground_state": {"method": "r²SCAN+rVV10", "program": "dft", "energy_above_hull_meV_per_atom": 183, "magnetic_order": "none"}, "notes_on_the_results": {"notes": ["The isotopes' scattering is by Tamura's formula, with each atom's density of modes from our own sum over 4,901 wavevectors, in place of phono3py's widths.", "The four-phonon rates are our own sum of the golden rule. Beside the quartic constants, their amplitude has the cubic ones in second order, which cancel much of the quartic term where stiff bonds swing.", "Resonances, which the three-phonon rates already count, are subtracted from the four-phonon ones, and a rate that then falls below zero is set to zero.", "The conductivity may not be converged, since the mesh of phonons has only 90 wavevectors.", "The value along c is rough, since in the relaxation-time approximation it changes by 24% between a coarser mesh of phonons and this one.", "In a piezoelectric crystal single modes' lifetimes are sensitive to the dynamical quadrupoles, which are left out. So the listed modes have no lifetimes or shares of the heat, and only the speed is given for the carriers.", "The conductivity would be 8% higher without four-phonon scattering, and 1% lower in the relaxation-time approximation.", "Our own correction for the longest sound waves, which phono3py's mesh samples poorly, gives 8% of the conductivity.", "The grains' walls are taken to scatter every phonon. The conductivity in grains includes 0.39 W/(m K) of tunnelling, which was calculated again with the walls' scattering added to the modes' widths. The values by axis within one grain include tunnelling.", "Tunnelling isn't calculated again for the mean values without four-phonon scattering and with one isotope of each element, but is held at 0.39 W/(m K).", "By the fitted force constants, the lowest optical mode at Γ is 45 cm⁻¹, moving the atoms mostly perpendicular to c, with 61% of its kinetic energy on C (16% on C3 and 15% on C4) and 31% on O (17% on O3); and the lowest mode of the waves that double the cell, at the zone-boundary point q = (0, 0, 1) ≡ (1, 0, 0), is 13 cm⁻¹, moving the atoms mostly perpendicular to c, with 72% of its kinetic energy on C (23% on C3 and 18% on C4) and 23% on O (13% on O3). Under 40 cm⁻¹ the fit can be off by tens of cm⁻¹, and can hide a weak instability. A mode can be low because its atoms are heavy, so these shares needn't show which atom is held most loosely.", "In its harmonic spectrum, by frozen waves, a mode at Γ or on the zone's boundary is too soft, beside the calculation's noise, to be sure of its frequency or that it's real."]}, "run_times": {"this_property": ["Drawing of randomly displaced supercells: 8 s on 4 vCPUs (Intel Xeon).", "r²SCAN+rVV10 single point, 40 runs: from 11 s (204 atoms, 1 k-point) to 2.5 min (340 atoms, 2 k-points) on 16 vCPUs, summing to 31 min.", "r²SCAN DFPT permittivity and Born charges with their ground state (68 atoms, 3×3×3 k-mesh, further k-points of its own for the field's response): 79 s on 16 vCPUs (Intel Xeon).", "phono3py and our own script, phonon Boltzmann transport with three-phonon scattering and randomly sampled four-phonon processes, after a fit of force constants to given forces (68 atoms, 90 three-phonon q-points): 47 min on 16 vCPUs (AMD EPYC).", "Together these used 21 vCPU-hours."]}}